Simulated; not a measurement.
{"material": "KNbO₃/Y₀.₅Bi₀.₅Sc₀.₇₅Lu₀.₂₅O₃ on SrTiO₃(001)", "family": "junctions of perovskite oxides", "design": {"substrate": "SrTiO3", "face": "001", "first": "KNbO3", "second": "Y0.5Bi0.5Sc0.75Lu0.25O3"}, "junction": "KNbO₃/Y₀.₅Bi₀.₅Sc₀.₇₅Lu₀.₂₅O₃ on SrTiO₃(001)", "structure": "perovskite", "substrate": "SrTiO₃", "face": "(001)", "method": {"program": "dft", "version": "0.2.0 for most permittivities and relaxations of superlattices", "settings": "PAW at 520 eV. Each layer is relaxed in r²SCAN as a strained bulk crystal. Its band edges are those of a dielectric-dependent hybrid, which is PBE0 with its share of exact exchange set once to the inverse of the layer's electronic permittivity in r²SCAN. r²SCAN adds the shifts from a finer k-mesh and from spin–orbit coupling. The potentials at the atoms of an r²SCAN superlattice line up the two layers, whose middles are held while the interfaces relax, and the barriers are the mean of its two interfaces'."}, "check_against_measurements": {"summary": "The barrier for holes was compared with five measured junctions (Schafranek et al., 2011; Treske et al., 2015; Baniecki et al., 2017; Kim et al., 2019; Hoffmann et al., 2026), which are too few for a verdict. Two of the five are photoemission values that their authors think 0.3 and 0.4 eV too small, and two more junctions were left out since laboratories disagree. Its mean error was 0.58 eV in a value, more than the measured values' mean size of 0.34 eV, and 0.43 eV in a change between two junctions, which beats predicting no change (0.73 eV) only through one of the five. Two barriers calculated as 1.1 eV were measured as 0.16 and 0.30 eV, and one calculated as −0.54 eV as 0.15 eV. HSE06, which hadn't been chosen beforehand, did better on the same five, with 0.37 eV in a value and 0.16 eV in a change. The barrier for electrons did worse than predicting no change, with a mean error of 1.2 eV on six junctions, whose values were derived from valence offsets and gaps, or from tunnelling fits that their authors call underestimates (Kim et al., 2017 and 2019; Cho et al., 2021). Alloys and the gaps are unchecked.", "properties": {"barrier for holes": {"bar": "missed, with too few cases, an error in a change of 0.43 eV, against a bar of 0.35 and 0.73 for predicting no change, and an error in a value of 0.58 eV, against a bar of 0.17", "least_change_taken_as_resolved": "0.75 eV"}}, "failed": {"barrier for electrons": "an error in a change of 0.83 eV, against a bar of 0.13 and 0.27 for predicting no change"}}, "warnings": "An alloy is one small ordered cell, the interfaces are undoped, and the atoms don't vibrate. Whether a layer could be grown, or would relax its strain, separate or take another structure, is untested. Each bulk layer keeps a centre of inversion, so a ferroelectric is calculated unpolarised. The superlattice's free planes can polarise. In five junctions with a titanate, barring their moves in the plane changed the r²SCAN line-up by up to 0.05 eV. Relaxed in the DFT code's r²SCAN, eleven alloys' lattice constants lay from 0.1% below to 0.8% above the interpolated ones, so an alloy's strains can be out by that much. Two B cations in equal amounts are in rock-salt order, whose gap may be far from a random alloy's. The layers share an AO plane at one interface and a BO₂ plane at the other, and the barriers are the mean of the two. Those planes leave no charge even where the cations' valences differ, so any electron gas is left out.", "definitions": "The barrier for electrons is the second layer's conduction edge less the first's, and that for holes is the first's valence edge less the second's. Of the four methods, the last is the result, and the only one that the check against measurements speaks of. The substrate only sets the lattice in the plane. Strain is positive under tension, against a lattice that in an alloy is interpolated linearly between calculated ones.", "barriers_from_the_first_layer_into_the_second_eV": {"r²SCAN": {"electrons": 2.746, "holes": -1.09}, "HSE06": {"electrons": 2.845, "holes": -1.306}, "dielectric-dependent hybrid": {"electrons": 2.867, "holes": -1.14}, "that hybrid with spin–orbit coupling": {"electrons": 2.327, "holes": -1.146}}, "calculated_alignment": "staggered (type II)", "layers": [{"material": "KNbO₃", "is_an_ordered_model_of_an_alloy": false, "strains_along_the_cell_vectors_in_the_plane_percent": [-2.26, -2.26], "principal_strains_in_the_plane_percent": [-2.26, -2.26], "strain_along_the_growth_percent": 0.91, "mean_bonds_A": {"Nb–O": 1.974}, "mean_B_O_B_angles_degrees": {"in the plane": 179.7, "across the plane": 179.9}, "electronic_permittivity_r2scan": 5.63, "share_of_exact_exchange": 0.178, "orbitals_of_the_edges_r2scan": {"valence": {"O 2p": 0.999}, "conduction": {"Nb 4d": 1.0}}, "gap_eV": {"r²SCAN": 2.002, "HSE06": 2.894, "dielectric-dependent hybrid": 3.028, "that hybrid with spin–orbit coupling": 2.983}, "structure_before_relaxing_A": {"symbols": ["O", "O", "O", "O", "O", "O", "O", "O", "O", "O", "O", "O", "Nb", "Nb", "Nb", "Nb", "K", "K", "K", "K"], "cell": [[5.524, 0.0, 0.0], [0.0, 5.524, 0.0], [0.0, 0.0, 8.102603]], "positions": [[1.2429, 1.5191, -0.202594], [4.0049, 1.2429, 0.202594], [1.5191, 4.2811, -0.202594], [4.2811, 4.0049, 0.202594], [0.276161, 0.0, 2.025651], [2.485839, 2.762, 2.025651], [1.2429, 1.5191, 4.253895], [4.0049, 1.2429, 3.848708], [1.5191, 4.2811, 4.253895], [4.2811, 4.0049, 3.848708], [-0.276161, 0.0, 6.076952], [3.038161, 2.762, 6.076952], [0.0, 0.0, 0.0], [2.762, 2.762, 0.0], [0.0, 0.0, 4.051302], [2.762, 2.762, 4.051302], [2.762, 0.0, 2.025651], [0.0, 2.762, 2.025651], [2.762, 0.0, 6.076952], [0.0, 2.762, 6.076952]]}, "structure_after_relaxing_A": {"symbols": ["O", "O", "O", "O", "O", "O", "O", "O", "O", "O", "O", "O", "Nb", "Nb", "Nb", "Nb", "K", "K", "K", "K"], "cell": [[5.524, 0.0, 0.0], [0.0, 5.524, 0.0], [0.0, 0.0, 8.064634]], "positions": [[1.378053, 1.383935, 8.0637], [4.140053, 1.378065, 0.000934], [1.383947, 4.145935, 8.0637], [4.145947, 4.140065, 0.000934], [0.001094, 0.00026, 2.016159], [2.760906, 2.76226, 2.016159], [1.378053, 1.383935, 4.033251], [4.140053, 1.378065, 4.031383], [1.383947, 4.145935, 4.033251], [4.145947, 4.140065, 4.031383], [5.522906, -0.00026, 6.048476], [2.763094, 2.76174, 6.048476], [0.0, -0.0, 0.0], [2.762, 2.762, 0.0], [0.0, -0.0, 4.032317], [2.762, 2.762, 4.032317], [2.762119, 2.6e-05, 2.016159], [-0.000119, 2.762026, 2.016159], [2.761881, -2.6e-05, 6.048476], [0.000119, 2.761974, 6.048476]]}}, {"material": "Y₀.₅Bi₀.₅Sc₀.₇₅Lu₀.₂₅O₃", "is_an_ordered_model_of_an_alloy": true, "strains_along_the_cell_vectors_in_the_plane_percent": [-2.76, -2.76], "principal_strains_in_the_plane_percent": [-2.76, -2.76], "strain_along_the_growth_percent": 3.1, "mean_bonds_A": {"Sc–O": 2.102, "Lu–O": 2.175}, "mean_B_O_B_angles_degrees": {"in the plane": 139.4, "across the plane": 141.5}, "electronic_permittivity_r2scan": 5.07, "share_of_exact_exchange": 0.197, "orbitals_of_the_edges_r2scan": {"valence": {"O 2p": 0.793, "Lu 4f": 0.018, "Bi 6s": 0.178}, "conduction": {"O 2s": 0.07, "O 2p": 0.133, "Sc 4s": 0.007, "Sc 3d": 0.302, "Lu 5d": 0.025, "Y 4d": 0.052, "Bi 6p": 0.401}}, "gap_eV": {"r²SCAN": 3.658, "HSE06": 4.433, "dielectric-dependent hybrid": 4.755, "that hybrid with spin–orbit coupling": 4.165}, "structure_before_relaxing_A": {"symbols": ["O", "O", "O", "O", "O", "O", "O", "O", "O", "O", "O", "O", "Sc", "Sc", "Sc", "Lu", "Y", "Bi", "Y", "Bi"], "cell": [[5.524, 0.0, 0.0], [0.0, 5.524, 0.0], [0.0, 0.0, 8.171251]], "positions": [[1.2429, 1.5191, -0.20426], [4.0049, 1.2429, 0.20426], [1.5191, 4.2811, -0.20426], [4.2811, 4.0049, 0.20426], [0.276229, 0.0, 2.042813], [2.485771, 2.762, 2.042813], [1.2429, 1.5191, 4.289885], [4.0049, 1.2429, 3.881366], [1.5191, 4.2811, 4.289885], [4.2811, 4.0049, 3.881366], [-0.276229, 0.0, 6.128438], [3.038229, 2.762, 6.128438], [0.0, 0.0, 0.0], [2.762, 2.762, 0.0], [0.0, 0.0, 4.085626], [2.762, 2.762, 4.085626], [2.762, 0.0, 2.042813], [0.0, 2.762, 2.042813], [2.762, 0.0, 6.128438], [0.0, 2.762, 6.128438]]}, "structure_after_relaxing_A": {"symbols": ["O", "O", "O", "O", "O", "O", "O", "O", "O", "O", "O", "O", "Sc", "Sc", "Sc", "Lu", "Y", "Bi", "Y", "Bi"], "cell": [[5.524, 0.0, 0.0], [0.0, 5.524, 0.0], [-0.086107, -0.052081, 8.284148]], "positions": [[1.025481, 1.596462, 7.72818], [3.789814, 1.040804, 0.470959], [1.64808, 4.431115, 7.81319], [4.412412, 3.875458, 0.555968], [0.700381, 0.166981, 2.063236], [2.103206, 3.047308, 2.019064], [0.987021, 1.623375, 4.76361], [3.787892, 0.981445, 3.539944], [1.650002, 4.490474, 4.744205], [4.450872, 3.848545, 3.520538], [4.737512, -0.219061, 6.220912], [3.334687, 2.424611, 6.265085], [-0.0, 0.0, -0.0], [2.762, 2.762, 0.0], [-0.043053, -0.02604, 4.142074], [2.718947, 2.73596, 4.142074], [2.857926, -0.290954, 1.99238], [-0.10002, 2.510692, 2.035567], [2.579967, 0.238873, 6.291769], [0.013913, 2.961228, 6.248582]]}}], "superlattice": {"thicknesses_A": {"KNbO₃": 22.2, "Y₀.₅Bi₀.₅Sc₀.₇₅Lu₀.₂₅O₃": 26.9}, "atoms_held": [1, 3, 6, 8, 11, 14, 17, 20, 23, 26, 29, 31, 34, 36, 39, 42, 45, 48, 51, 53, 56, 59, 63, 66, 70, 73, 76, 79, 82, 85, 89, 92, 95, 98, 102, 105, 108, 111, 115, 118], "structure_before_relaxing_A": {"symbols": ["O", "O", "O", "O", "O", "O", "O", "O", "O", "O", "O", "O", "O", "O", "O", "O", "O", "O", "O", "O", "O", "O", "O", "O", "O", "O", "O", "O", "O", "O", "O", "O", "O", "Nb", "Nb", "Nb", "Nb", "Nb", "Nb", "Nb", "Nb", "Nb", "Nb", "Nb", "K", "K", "K", "K", "K", "K", "K", "K", "K", "K", "K", "O", "O", "O", "O", "O", "O", "O", "O", "O", "O", "O", "O", "O", "O", "O", "O", "O", "O", "O", "O", "O", "O", "O", "O", "O", "O", "O", "O", "O", "O", "O", "O", "O", "O", "O", "O", "O", "O", "O", "Sc", "Sc", "Sc", "Sc", "Sc", "Sc", "Sc", "Sc", "Sc", "Sc", "Lu", "Lu", "Lu", "Y", "Y", "Y", "Bi", "Bi", "Bi", "Y", "Y", "Y", "Y", "Bi", "Bi", "Bi"], "cell": [[5.524, 0.0, 0.0], [0.0, 5.524, 0.0], [-0.279848, -0.169263, 49.101224]], "positions": [[1.098205, 1.214672, 49.10029], [1.378053, 1.383935, 8.0637], [1.378053, 1.383935, 16.128334], [4.140053, 1.378065, 8.065568], [4.140053, 1.378065, 16.130202], [1.104099, 3.976672, 49.10029], [1.383947, 4.145935, 8.0637], [1.383947, 4.145935, 16.128334], [4.145947, 4.140065, 8.065568], [4.145947, 4.140065, 16.130202], [0.001094, 0.00026, 2.016159], [0.001094, 0.00026, 10.080793], [0.001094, 0.00026, 18.145427], [2.760906, 2.76226, 2.016159], [2.760906, 2.76226, 10.080793], [2.760906, 2.76226, 18.145427], [1.378053, 1.383935, 4.033251], [1.378053, 1.383935, 12.097885], [1.378053, 1.383935, 20.162519], [4.140053, 1.378065, 4.031383], [4.140053, 1.378065, 12.096017], [4.140053, 1.378065, 20.160651], [1.383947, 4.145935, 4.033251], [1.383947, 4.145935, 12.097885], [1.383947, 4.145935, 20.162519], [4.145947, 4.140065, 4.031383], [4.145947, 4.140065, 12.096017], [4.145947, 4.140065, 20.160651], [-0.001094, -0.00026, 6.048476], [-0.001094, -0.00026, 14.11311], [2.763094, 2.76174, 6.048476], [2.763094, 2.76174, 14.11311], [2.763094, 2.76174, 22.177744], [0.0, 0.0, -0.0], [0.0, 0.0, 8.064634], [0.0, 0.0, 16.129268], [2.762, 2.762, 8.064634], [2.762, 2.762, 16.129268], [0.0, 0.0, 4.032317], [0.0, 0.0, 12.096951], [0.0, 0.0, 20.161585], [2.762, 2.762, 4.032317], [2.762, 2.762, 12.096951], [2.762, 2.762, 20.161585], [2.762119, 2.6e-05, 2.016159], [2.762119, 2.6e-05, 10.080793], [2.762119, 2.6e-05, 18.145427], [-0.000119, 2.762026, 2.016159], [-0.000119, 2.762026, 10.080793], [-0.000119, 2.762026, 18.145427], [2.761881, -2.6e-05, 6.048476], [2.761881, -2.6e-05, 14.11311], [0.000119, 2.761974, 6.048476], [0.000119, 2.761974, 14.11311], [0.000119, 2.761974, 22.177744], [1.090061, 1.635523, 23.692812], [1.003954, 1.583442, 31.97696], [0.917847, 1.53136, 40.261108], [3.768287, 1.027784, 24.719739], [3.68218, 0.975702, 33.003887], [3.596073, 0.923622, 41.288035], [3.789814, 1.040804, 0.470959], [1.71266, 4.470175, 23.777822], [1.626553, 4.418094, 32.06197], [1.540446, 4.366013, 40.346118], [4.390885, 3.862438, 24.804748], [4.304778, 3.810356, 33.088896], [4.218671, 3.758275, 41.373044], [4.412412, 3.875458, 0.555968], [0.678854, 0.153961, 26.312016], [0.592747, 0.10188, 34.596164], [0.50664, 0.049799, 42.880312], [2.081679, 3.034287, 26.267844], [1.995572, 2.982206, 34.551992], [1.909465, 2.930125, 42.83614], [0.965494, 1.610355, 29.01239], [0.879387, 1.558273, 37.296538], [0.79328, 1.506192, 45.580686], [3.766365, 0.968424, 27.788724], [3.680258, 0.916343, 36.072872], [3.594151, 0.864263, 44.35702], [1.628475, 4.477454, 28.992985], [1.542368, 4.425372, 37.277133], [1.456261, 4.373292, 45.561281], [4.429345, 3.835525, 27.769318], [4.343238, 3.783444, 36.053466], [4.257131, 3.731363, 44.337614], [4.802092, 5.344, 22.185544], [4.715985, 5.291918, 30.469692], [4.629878, 5.239838, 38.75384], [4.543771, 5.187757, 47.037988], [3.31316, 2.41159, 30.513865], [3.227053, 2.359509, 38.798013], [3.140946, 2.307428, 47.082161], [-0.021527, -0.01302, 24.24878], [-0.107634, -0.065101, 32.532928], [-0.193741, -0.117182, 40.817076], [2.740473, 2.748979, 24.24878], [2.654366, 2.696898, 32.532928], [2.568259, 2.644818, 40.817076], [2.762, 2.762, -0.0], [-0.06458, -0.03906, 28.390854], [-0.150687, -0.091141, 36.675002], [-0.236794, -0.143222, 44.95915], [2.69742, 2.72294, 28.390854], [2.611313, 2.670858, 36.675002], [2.525206, 2.618778, 44.95915], [2.836399, 5.220026, 26.24116], [2.750292, 5.167945, 34.525308], [2.664185, 5.115864, 42.809456], [-0.121547, 2.497672, 26.284347], [5.316346, 2.44559, 34.568495], [5.230239, 2.39351, 42.852643], [2.644547, 0.277934, 22.256401], [2.55844, 0.225853, 30.540549], [2.472333, 0.173772, 38.824697], [2.386226, 0.121691, 47.108845], [-0.007614, 2.948207, 30.497362], [-0.093721, 2.896126, 38.78151], [-0.179828, 2.844045, 47.065658]]}, "structure_after_relaxing_A": {"symbols": ["O", "O", "O", "O", "O", "O", "O", "O", "O", "O", "O", "O", "O", "O", "O", "O", "O", "O", "O", "O", "O", "O", "O", "O", "O", "O", "O", "O", "O", "O", "O", "O", "O", "Nb", "Nb", "Nb", "Nb", "Nb", "Nb", "Nb", "Nb", "Nb", "Nb", "Nb", "K", "K", "K", "K", "K", "K", "K", "K", "K", "K", "K", "O", "O", "O", "O", "O", "O", "O", "O", "O", "O", "O", "O", "O", "O", "O", "O", "O", "O", "O", "O", "O", "O", "O", "O", "O", "O", "O", "O", "O", "O", "O", "O", "O", "O", "O", "O", "O", "O", "O", "Sc", "Sc", "Sc", "Sc", "Sc", "Sc", "Sc", "Sc", "Sc", "Sc", "Lu", "Lu", "Lu", "Y", "Y", "Y", "Bi", "Bi", "Bi", "Y", "Y", "Y", "Y", "Bi", "Bi", "Bi"], "cell": [[5.524, 0.0, 0.0], [0.0, 5.524, 0.0], [-0.279848, -0.169263, 49.101224]], "positions": [[0.848571, 1.364582, 48.606691], [1.378053, 1.383935, 8.0637], [1.37945, 1.378445, 16.105995], [4.140053, 1.378065, 8.065568], [4.141081, 1.393619, 16.16555], [1.330287, 4.2746, 48.586741], [1.383947, 4.145935, 8.0637], [1.36705, 4.137323, 16.099181], [4.145947, 4.140065, 8.065568], [4.122761, 4.153857, 16.150591], [0.116655, 0.021638, 1.938405], [0.001094, 0.00026, 10.080793], [0.069248, -0.012148, 18.15076], [2.681581, 2.771763, 2.076261], [2.760906, 2.76226, 10.080793], [2.655391, 2.791111, 18.164936], [1.381261, 1.360819, 4.071769], [1.378053, 1.383935, 12.097885], [1.254048, 1.496361, 20.340016], [4.153798, 1.369054, 4.004073], [4.140053, 1.378065, 12.096017], [3.937031, 1.18402, 20.041168], [1.357327, 4.12925, 4.06969], [1.383947, 4.145935, 12.097885], [1.639564, 4.404191, 20.508946], [4.14111, 4.157067, 4.00287], [4.145947, 4.140065, 12.096017], [4.364857, 3.937541, 20.022244], [-0.015572, -0.002286, 6.040773], [-0.001094, -0.00026, 14.11311], [2.776194, 2.761364, 6.075918], [2.763094, 2.76174, 14.11311], [3.051562, 2.591938, 22.069183], [-0.09357, 0.022882, 0.024535], [0.0, -0.0, 8.064634], [-0.002504, -0.010807, 16.149825], [2.762, 2.762, 8.064634], [2.748358, 2.756182, 16.118943], [0.026461, -0.011482, 4.096345], [0.0, 0.0, 12.096951], [-0.067018, 0.096068, 20.215784], [2.779473, 2.750006, 3.976963], [2.762, 2.762, 12.096951], [2.792371, 2.893231, 20.178772], [2.756273, -0.030012, 2.066556], [2.762119, 2.6e-05, 10.080793], [2.737665, 0.014868, 18.1057], [0.010907, 2.730078, 2.074181], [-0.000119, 2.762026, 10.080793], [-0.008449, 2.74053, 18.091714], [2.768256, -0.003971, 6.058274], [2.761881, -2.6e-05, 14.11311], [0.003166, 2.757679, 6.058788], [0.000119, 2.761974, 14.11311], [0.044904, 2.929835, 22.242335], [1.294019, 1.513007, 23.790245], [1.003954, 1.583442, 31.97696], [0.91825, 1.529433, 40.251595], [3.881053, 1.027228, 24.517361], [3.68218, 0.975702, 33.003887], [3.595061, 0.926272, 41.276361], [3.851397, 1.021499, 0.037328], [1.85238, 4.499512, 23.787576], [1.626553, 4.418094, 32.06197], [1.534041, 4.363571, 40.332052], [4.450755, 3.873824, 24.788761], [4.304778, 3.810356, 33.088896], [4.209471, 3.767074, 41.369853], [4.541105, 3.835159, 0.043288], [0.739826, 0.114978, 26.316523], [0.592747, 0.10188, 34.596164], [0.514346, 0.047765, 42.852439], [2.135515, 3.058387, 26.246448], [1.995572, 2.982206, 34.551992], [1.903168, 2.934867, 42.804556], [1.019417, 1.591997, 29.011852], [0.879387, 1.558273, 37.296538], [0.829037, 1.472145, 45.572216], [3.816926, 0.988138, 27.700058], [3.680258, 0.916343, 36.072872], [3.616231, 0.869461, 44.327793], [1.629569, 4.447578, 29.023126], [1.542368, 4.425372, 37.277133], [1.480802, 4.380609, 45.513479], [4.473215, 3.835115, 27.73977], [4.343238, 3.783444, 36.053466], [4.27253, 3.719383, 44.342278], [5.039253, 5.503428, 22.110568], [4.720511, 5.288916, 30.453276], [4.629878, 5.239838, 38.75384], [4.609621, 5.183802, 46.978977], [3.330087, 2.408783, 30.505677], [3.227053, 2.359509, 38.798013], [3.076619, 2.351142, 47.017044], [0.138024, -0.027419, 24.287826], [-0.107634, -0.065101, 32.532928], [-0.194892, -0.115308, 40.801165], [2.747301, 2.763755, 24.242593], [2.654366, 2.696898, 32.532928], [2.563257, 2.646424, 40.804615], [2.791134, 2.815152, -0.035074], [-0.028064, -0.033872, 28.36911], [-0.150687, -0.091141, 36.675002], [-0.194324, -0.133313, 44.896873], [2.736336, 2.730563, 28.373945], [2.611313, 2.670858, 36.675002], [2.497233, 2.612806, 44.910081], [2.916363, 5.248543, 26.131573], [2.750292, 5.167945, 34.525308], [2.671002, 5.115032, 42.796867], [-0.074804, 2.529393, 26.244976], [5.316346, 2.44559, 34.568495], [5.215258, 2.397438, 42.835594], [2.751011, 0.337852, 22.356872], [2.560601, 0.228437, 30.544307], [2.472333, 0.173772, 38.824697], [2.382327, 0.145158, 47.061258], [0.019775, 2.955543, 30.477493], [-0.093721, 2.896126, 38.78151], [-0.254887, 2.88806, 47.052517]]}}, "run_times": ["r²SCAN relaxation of a strained layer in the DFT code, 4 runs (20 atoms): 18 to 191 s each on 16 vCPUs (AMD EPYC, Intel Xeon).", "r²SCAN bands and permittivity of a strained layer in the DFT code, 2 runs (20 atoms): 104 to 264 s each on 16 vCPUs (Intel Xeon).", "r²SCAN, HSE06, dielectric-dependent hybrid and spin–orbit levels of a strained layer in the DFT code, 2 runs (20 atoms): 104 to 695 s each on 16 vCPUs (AMD EPYC, Intel Xeon).", "r²SCAN relaxation of the superlattice (120 atoms): 517 s on 16 vCPUs (Intel Xeon)."]}